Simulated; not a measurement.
{"formula": "Sc2AuZn16", "space_group": "R3m", "property": "Mössbauer parameters", "of": {"nucleus": "197Au"}, "method": {"name": "r²SCAN", "program": "dft", "known_error": "Those of linear gold(I) were 11 to 38% too small, and those of square-planar gold(III) up to 1.9 mm/s off, most of all where the measured one is near zero."}, "notes": ["Spin–orbit coupling is left out, which can move the gradients at and beside Au. In our tests it moved some heavy elements' by next to nothing, and Bi's in Bi₂Se₃ by over half."], "structure": {"cell": {"a": 8.767, "c": 12.89}, "sites": [["Sc", "3a", 0, 0, 0], ["Sc", "3a", 0, 0, 0.33], ["Au", "3a", 0, 0, 0.5631], ["Zn", "3a", 0, 0, 0.7701], ["Zn", "9b", 0.1607, 0.8393, 0.1515], ["Zn", "9b", 0.1687, 0.8313, 0.4993], ["Zn", "9b", 0.1723, 0.8277, 0.8469], ["Zn", "18c", 0.0312, 0.3639, 0.3323]], "relaxed_in": "r²SCAN", "starting_structure": "a calculated one from the Alexandria database"}, "values": {"sites": {"Au": {"isomer_shift_mm_per_s": null, "quadrupole_splitting_mm_per_s": -0.51, "Vzz_1e21_V_per_m2": -4.84, "asymmetry": 0, "Vzz_axis": "along c (towards a neighbouring Zn)"}}}, "ground_state": {"method": "r²SCAN", "program": "dft", "energy_above_hull_meV_per_atom": 2, "magnetic_order": "none"}, "notes_on_the_results": {"notes": ["The parameters are for atoms at rest. Velocities are for the γ ray of 77.3 keV. The splitting has the sign of eQVzz, for the ground level's tabulated quadrupole moment Q of +547 mb (Stone, IAEA, INDC(NDS)-0833, 2021).", "At Au the isomer shift comes out as +2.34 mm/s.", "At Au, a coarser mesh of k-points changes the quadrupole splitting by 0.03 mm/s.", "By Löwdin's projections in the DFT code, Au's d orbitals hold 9.76 electrons, and dxy + dx²−y² − (dxz + dyz)/2 − dz² is +0.01, with z along the axis of Vzz. These counts move charge from anions to cations, so they compare only between sites with like neighbours, and to about 0.03 electron. A positive imbalance makes Vzz more positive, but uneven p orbitals, which aren't counted, often outweigh it.", "The isomer shift is against a source in Pt, from the density at the nucleus by a straight line that is fitted to the measured shifts of 12 sites. It misses those by nearly a fifth of their range, so the shift isn't given as a value."]}, "run_times": {"this_property": ["r²SCAN single point with electric field gradients (19 atoms, 704 k-points): 84 s on 4 vCPUs (Intel Xeon).", "r²SCAN single point with electric field gradients on a coarser k-mesh as a check (19 atoms, 400 k-points): 77 s on 4 vCPUs (Intel Xeon).", "r²SCAN single point (19 atoms, 400 k-points): 36 s on 16 vCPUs (AMD EPYC).", "Together these used 20 vCPU-minutes."]}}